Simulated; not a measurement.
{"formula": "Sr4AsPBr2", "space_group": "P2/m", "property": "band gap", "method": {"name": "HSE06, without phonons or spin–orbit coupling, but for the values that name the coupling", "program": "dft", "known_error": "In our tests on 150 semiconductors to which it gave 1 to 4 eV, HSE06 missed the measured gap by 0.3 eV on average, and was up to about 1 eV too narrow in ionic ones."}, "notes": ["Coordinates of k are in the reciprocal axes of the conventional cell."], "structure": {"cell": {"a": 7.774, "b": 4.487, "c": 7.767, "beta": 109.49}, "sites": [["Sr", "2m", 0.266, 0, 0.7881], ["Sr", "2n", 0.2412, 0.5, 0.2132], ["As", "1a", 0, 0, 0], ["P", "1e", 0.5, 0.5, 0], ["Br", "1f", 0, 0.5, 0.5], ["Br", "1g", 0.5, 0, 0.5]], "relaxed_in": "r²SCAN+rVV10", "starting_structure": "a calculated one from the Alexandria database"}, "values": {"band_gap_eV": 2.08, "gap_type": "direct", "valence_top_at": "Γ", "conduction_bottom_at": "Γ", "least_direct_gap_eV": 2.08, "band_gap_with_spin_orbit_eV": 2.04}, "ground_state": {"method": "r²SCAN+rVV10", "program": "dft", "energy_above_hull_meV_per_atom": 1, "band_gap_eV": 1.66, "magnetic_order": "none"}, "notes_on_the_results": {"notes": ["The conduction bands are as low at the zone-boundary point k = (0.5, 0.5, −0.5), to within 0.01 eV.", "The gap with spin–orbit coupling is HSE06's, less the 0.04 eV that the coupling takes from the gap in r²SCAN on this structure."]}, "run_times": {"this_property": ["HSE06 single point with band energies (8 atoms, 45 k-points, bands at 9 k-points): 34 s on 16 vCPUs (Intel Xeon).", "r²SCAN single point, 2 runs (8 atoms): 4 s (36 k-points) and 8 s (144 k-points) on 4 vCPUs (AMD EPYC).", "r²SCAN single point with band energies, 2 runs (8 atoms, 36 k-points): 7 s (bands at 34 k-points) and 11 s (bands at 94 k-points) on 4 vCPUs (AMD EPYC).", "r²SCAN+SOC single point with band energies (8 atoms, 36 k-points, with a search for the band edges over many further k-points): 8 s on 16 vCPUs (Intel Xeon).", "Together these used 13 vCPU-minutes.", "Of these, the runs added for a study of the band edges with spin–orbit coupling (methods run: r²SCAN, r²SCAN+SOC) used 4.1 vCPU-minutes.", "A calculation may also rest on runs that weren't added for it."]}}